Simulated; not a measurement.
{"formula": "La2Ni3CuAs4", "space_group": "P-4m2", "property": "orbital make-up of the electronic states", "method": {"name": "r²SCAN, with Löwdin's projections of the states", "program": "our DFT code", "known_error": "In our tests on 61 crystals, our DFT code and VASP agreed within 0.05 eV on a centre and 1 point on a share nine times in ten, but another choice of orbitals often changes a share by 10 to 60% of itself, and typically moves a centre by 0.1 eV, or by 0.3 for an early metal's d and 0.7 for a metal's p."}, "notes": ["Our DFT code projects the states on free atoms' orbitals, made orthogonal by Löwdin's method, and our own script averages over energy, so counts and shares are approximate.", "A shell's centre is the mean energy of the middle 80% of its filled states, over all its element's atoms, and its marks are the means around their 10% and 90% points. Its count includes its share of the bonds, so a formally empty shell has one too.", "Energies are from the Fermi level, and states are counted down to −12 eV, or −17 for La 5d, As 4s and As 4p. A shell may have gaps between its marks, so its centre is a mean and needn't be a level. Weight in a distant band can pull a mark far out, and the centre too.", "Densities of states are of both spins, and are converged to about 5%, except beside narrow peaks and in dips. Those at the Fermi level are averaged over about 0.1 eV, so beside a steep edge they take in its tail.", "The rest of the states lies in shells that aren't named, such as most elements' outer s, or in no orbital, as between the atoms. Most metals' empty p shells aren't projected on, so their neighbours' counts and shares take in part of that weight.", "The d shell of La is wide enough to take in part of the neighbours' states, so its weight in the filled states and at the Fermi level can be too high.", "The f shell of La is empty in the free atom, so its count is mixed in from other states, and its weight in the filled states and at the Fermi level depends much on the projection."], "values": {"filled_shells": {"La 5d": {"electrons_per_atom": 2.3, "centre_eV": null, "lower_mark_eV": null, "upper_mark_eV": -0.7}, "La 4f": {"electrons_per_atom": 0.2, "centre_eV": -1.99, "lower_mark_eV": -5.4, "upper_mark_eV": -0.3}, "Ni 3d": {"electrons_per_atom": 8.9, "centre_eV": -2.08, "lower_mark_eV": -3.9, "upper_mark_eV": -0.9}, "Cu 3d": {"electrons_per_atom": 9.7, "centre_eV": -3.46, "lower_mark_eV": -4.5, "upper_mark_eV": -2.3}, "As 4s": {"electrons_per_atom": 1.6, "centre_eV": -11.66, "lower_mark_eV": -12.8, "upper_mark_eV": -6.9}, "As 4p": {"electrons_per_atom": 3.7, "centre_eV": -4.02, "lower_mark_eV": -6.1, "upper_mark_eV": -1.2}}, "states_at_the_fermi_level_per_eV_per_atom": 0.33, "mean_states_per_eV_per_atom_in_ranges_from_the_fermi_level": {"−1.5 to 0 eV": 0.75, "−0.3 to 0 eV": 0.38, "0 to 0.3 eV": 0.32, "0 to 1.5 eV": 0.31}, "shares_at_the_fermi_level_percent": {"Ni 3d": 41, "As 4p": 28, "La 5d": 15, "La 4f": 5, "Cu 3d": 3, "As 4s": 2, "the rest": 5}, "states_at_the_fermi_level_per_eV_per_atom_of_its_element": {"La 5d": 0.25, "La 4f": 0.08, "Ni 3d": 0.45, "Cu 3d": 0.1, "As 4s": 0.02, "As 4p": 0.23}}, "structure": {"cell": {"a": 4.272, "c": 9.477}, "sites": [["La", "2g", 0, 0.5, 0.2496], ["Ni", "1a", 0, 0, 0], ["Ni", "2g", 0, 0.5, 0.6119], ["Cu", "1b", 0.5, 0.5, 0], ["As", "1c", 0.5, 0.5, 0.5], ["As", "1d", 0, 0, 0.5], ["As", "2g", 0, 0.5, 0.8673]], "relaxed_in": "r²SCAN", "starting_structure": "a calculated one from the Alexandria database"}, "ground_state": {"method": "r²SCAN", "program": "our DFT code", "energy_above_hull_meV_per_atom": 0, "magnetic_order": "none"}, "notes_on_the_results": {"notes": ["Part of La 5d lies far down, among the s bands, which pull its lower mark down to −9.8 eV, and can pull its centre too, which comes out at −3.32 eV, so neither is given as a value.", "Within 1.5 eV of the Fermi level the density of states, per eV and atom and averaged over about 0.1 eV, is highest (1.48) at the lower end of that range. Within 1.5 eV of the Fermi level it is lowest (0.23) at +0.80 eV."]}, "run_times": {"this_property": ["Our DFT code, r²SCAN single point with density of states (10 atoms, 256 k-points, 1,575-point k-mesh for the density of states): 36 s on 16 vCPUs (AMD EPYC)."]}}